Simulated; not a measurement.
{"formula": "Na4Pd3RhO8", "space_group": "C2/m", "property": "orbital make-up of the electronic states", "method": {"name": "r²SCAN, with Löwdin's projections of the states", "program": "our DFT code", "known_error": "In our tests on 61 crystals, our DFT code and VASP agreed within 0.05 eV on a centre and 1 point on a share nine times in ten, but another choice of orbitals often changes a share by 10 to 60% of itself, and typically moves a centre by 0.1 eV, or by 0.3 for an early metal's d and 0.7 for a metal's p."}, "notes": ["Our DFT code projects the states on free atoms' orbitals, made orthogonal by Löwdin's method, and our own script averages over energy, so counts and shares are approximate.", "A shell's centre is the mean energy of the middle 80% of its filled states, over all its element's atoms, and its marks are the means around their 10% and 90% points. Its count includes its share of the bonds, so a formally empty shell has one too.", "What a shell has below the lowest energy that is counted, as in the 2s bands of N, O and F, is left out, so its count can be short.", "Energies are from the Fermi level, and states are counted down to −12 eV. A shell may have gaps between its marks, so its centre is a mean and needn't be a level. Weight in a distant band can pull a mark far out, and the centre too.", "Densities of states are of both spins, and are converged to about 5%, except beside narrow peaks and in dips. Those at the Fermi level are averaged over about 0.1 eV, so beside a steep edge they take in its tail.", "The rest of the states lies in shells that aren't named, such as most elements' outer s, or in no orbital, as between the atoms. Most metals' empty p shells aren't projected on, so their neighbours' counts and shares take in part of that weight.", "The remaining notes are on the crystal's structure and ground state.", "Without a U, r²SCAN can turn an insulating oxide or halide with moments into a metal.", "r²SCAN can give a metal moments that are too large, or that the real one lacks, and can choose the wrong order."], "caution": "The crystal's structure or ground state is in some doubt; see the notes after the results.", "values": {"filled_shells": {"Pd 4d": {"electrons_per_atom": 8.3, "centre_eV": -3.08, "lower_mark_eV": -6.3, "upper_mark_eV": -1.0}, "Rh 4d": {"electrons_per_atom": 7.0, "centre_eV": -3.33, "lower_mark_eV": -6.4, "upper_mark_eV": -0.5}, "O 2p": {"electrons_per_atom": 5.0, "centre_eV": -3.81, "lower_mark_eV": -6.3, "upper_mark_eV": -1.1}}, "states_at_the_fermi_level_per_eV_per_atom": 0.13, "mean_states_per_eV_per_atom_in_ranges_from_the_fermi_level": {"−1.5 to 0 eV": 0.65, "−0.3 to 0 eV": 0.13, "0 to 0.3 eV": 0.21, "0 to 1.5 eV": 0.14}, "shares_at_the_fermi_level_percent": {"Rh 4d": 46, "O 2p": 42, "Pd 4d": 8, "the rest": 4}, "states_at_the_fermi_level_per_eV_per_atom_of_its_element": {"Pd 4d": 0.056, "Rh 4d": 0.92, "O 2p": 0.1}}, "structure": {"cell": {"a": 11.671, "b": 6.009, "c": 5.988, "beta": 115.79}, "sites": [["Na", "2a", 0, 0, 0], ["Na", "2b", 0, 0.5, 0], ["Na", "4f", 0.25, 0.25, 0.5], ["Pd", "2c", 0, 0, 0.5], ["Pd", "4e", 0.25, 0.25, 0], ["Rh", "2d", 0, 0.5, 0.5], ["O", "4i", 0.1899, 0, 0.7473], ["O", "4i", 0.3163, 0, 0.2524], ["O", "8j", 0.0351, 0.2504, 0.315]], "relaxed_in": "r²SCAN", "starting_structure": "a calculated one from the Alexandria database"}, "ground_state": {"method": "r²SCAN", "program": "our DFT code", "energy_above_hull_meV_per_atom": 42, "magnetic_order": "ferromagnetic", "kind_of_order_is_decided_in_this_method": false}, "notes_on_the_results": {"notes": ["Within 1.5 eV of the Fermi level the density of states, per eV and atom and averaged over about 0.1 eV, is highest (1.09) at −0.85 eV. It stays above half of that from −2.28 to −0.53 eV, which reaches beyond those 1.5 eV. Unaveraged, it is under 0.002, as in a gap or a very light band, from about +0.28 to +0.92 eV.", "The remaining notes are on the crystal's structure and ground state.", "The magnetic order is undecided, since the lowest states are too close to rank with confidence.", "The ground state's Fermi level lies about 0.3 eV below a gap of about 0.7 eV, with 1 hole between them for every 16 atoms.", "The ground state leaves out spin–orbit coupling, which is strong on Rh, and can change or remove the moments, and with them the order and any gap."]}, "run_times": {"this_property": ["Our DFT code, r²SCAN single point with density of states (16 atoms, 7×7×7 k-mesh, 2,028-point k-mesh for the density of states, spin-polarised): 81 s on 16 vCPUs (AMD EPYC)."]}}